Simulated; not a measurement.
{"formula": "CaMg2(SO4)3", "space_group": "P6_3/m", "property": "elastic stiffness", "method": {"name": "r²SCAN, from the stresses under strains of about 1% with the atoms relaxed, at 0 K", "program": "dft", "known_error": "In our tests of r²SCAN on semiconductors and insulators without moments, the bulk modulus was typically 6% from the measured one (167 crystals), and the shear modulus 4%, mostly too high (57)."}, "notes": ["The constants are the independent ones, in Voigt's notation, with x along a and y in the plane of a and b.", "The first three moduli are a polycrystal's, as Hill's means of Reuss's and Voigt's bounds, and they give the sound speeds and the Debye temperature. The hydrostatic bulk modulus is a single crystal's, in the limit of zero pressure. The minimum conductivity is Cahill's estimate of what vibrations alone would carry in the same solid fully disordered, at high temperature, and isn't the crystal's.", "An elastically stable crystal can still have unstable vibrations.", "The remaining notes are on the crystal's structure and ground state.", "The gap in r²SCAN is typically 20 to 30% too narrow, by our tests."], "caution": "Some of these results are doubtful; see the notes after them.", "structure": {"cell": {"a": 8.323, "c": 7.381}, "sites": [["Ca", "2b", 0, 0, 0], ["Mg", "4f", "1/3", "2/3", 0.0484], ["S", "6h", 0.3624, 0.033, 0.25], ["O", "6h", 0.0441, 0.203, 0.25], ["O", "6h", 0.1254, 0.5235, 0.25], ["O", "12i", 0.1442, 0.7052, 0.5854]], "relaxed_in": "r²SCAN", "starting_structure": "a calculated one from the Materials Project"}, "values": {"bulk_modulus_GPa": 38.8, "shear_modulus_GPa": 38.3, "young_modulus_GPa": 86.5, "poisson_ratio": 0.13, "elastically_stable": true, "elastic_constants_GPa": {"C11": 73.5, "C12": -10.4, "C13": 36.0, "C33": 146, "C44": 41.4}, "density_g_per_cm3": 2.83, "hydrostatic_bulk_modulus_GPa": 31.4, "bulk_modulus_bounds_GPa": [31.4, 46.2], "shear_modulus_bounds_GPa": [36.3, 40.4], "universal_anisotropy_index": 1.0, "bulk_over_shear_modulus": 1.01, "young_moduli_along_x_y_z_GPa": [58.8, 58.8, 105], "linear_compressibilities_along_x_y_z_per_TPa": [16.6, 16.6, -1.35], "longitudinal_sound_speed_km_per_s": 5.64, "transverse_sound_speed_km_per_s": 3.68, "mean_sound_speed_km_per_s": 4.04, "debye_temperature_K": 521, "minimum_lattice_thermal_conductivity_W_per_m_K": 1.4}, "ground_state": {"method": "r²SCAN", "program": "dft", "energy_above_hull_meV_per_atom": 6, "magnetic_order": "none"}, "notes_on_the_results": {"notes": ["The crystal is so anisotropic that its polycrystal's bulk modulus, and what follows from that, is only a rough guide."]}, "run_times": {"this_property": ["r²SCAN relaxation in a fixed cell for the elastic constants, 5 runs (36 atoms, 4×4×4 k-mesh): from 12 s (2 steps) to 41 s (5 steps) on 16 vCPUs (AMD EPYC), summing to 2.0 min."]}}